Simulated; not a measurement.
{"formula": "Rb3Na2ZnF9", "space_group": "P-3m1", "property": "relaxed structure and formation energy", "method": {"name": "r²SCAN", "program": "dft", "known_error": "On oxides and halides in our tests, it missed measured formation enthalpies by 0.07 eV per atom and volumes by 1% on average. Its competing phases and elements may have used any of our builds. Put on one zero, their energies agreed within 0.13 meV per atom in nine of ten, but about one magnetic run in fifty ended in another state."}, "notes": ["A learned potential took the relaxation's first steps, and DFT finished it. No distortion of lower symmetry was looked for, except any that an order of spins or orbitals brings, so the crystal may be unstable against one.", "The hull is built from a list of measured and predicted phases of these elements, in the same method. Most of those were relaxed by a learned potential and then loosely by DFT, which in a few left the potential's cell as it was.", "The states at the Fermi level are averaged over about 0.1 eV.", "A label such as Rb1 counts that element's sites, in the structure's order.", "The formation energy is relative to bcc Rb, bcc Na, hcp Zn and F₂ molecules.", "Our list of phases has no other structure of this formula, so none was compared.", "Without a U, r²SCAN can turn an insulating oxide or halide with moments into a metal.", "r²SCAN can give a metal moments that are too large, or that the real one lacks, and can choose the wrong order."], "caution": "Some of these results are doubtful; see the notes after them.", "values": {"formation_energy_eV_per_atom": -2.534, "energy_above_hull_meV_per_atom": 34, "cohesive_energy_eV_per_atom": 3.45, "band_gap_eV": 0.0, "states_at_fermi_level_per_eV_per_atom": 0.85, "unenhanced_sommerfeld_coefficient_mJ_per_K2_per_mol_of_atoms": 1.99, "density_g_per_cm3": 3.88, "volume_Å3_per_atom": 15.38, "magnetic_order": "ferromagnetic", "kind_of_order_is_decided_in_this_method": true, "net_moment_μB_per_formula_unit": 2.0, "dimensions_of_bonding": 3, "is_polar": false, "nearest_neighbours_Å": {"Zn–F": 1.92, "Na–F": 2.21, "Rb–F": 2.95}, "neighbours": {"Rb1": "12 F (6 at 2.98 and 6 at 3.09 Å) [RbF₁₂ cuboctahedron]", "Rb2": "12 F (3 at 2.95, 6 at 2.99 and 3 at 3.08 Å) [RbF₁₂ cuboctahedron]", "Na": "6 F (3 at 2.21 and 3 at 2.26 Å) [NaF₆ octahedron, angles 85 to 92°]", "Zn": "6 F at 1.92 Å [ZnF₆ octahedron]", "F1": "2 Na at 2.21 Å (180° apart) and 4 Rb (2 at 2.95 and 2 at 2.98 Å)", "F2": "1 Zn at 1.92 Å, 1 Na at 2.26 Å and 4 Rb (2 at 2.99, 1 at 3.08 and 1 at 3.09 Å)"}, "shortest_distances_of_other_pairs_Å": {"Rb–Na": 3.59, "Rb–Zn": 3.7}, "lowest_mixture_of_other_formulas": [{"formula": "Rb2NaZnF6", "space_group": "Fm-3m", "share_of_atoms": 0.667, "formation_energy_eV_per_atom": -2.651, "structure_is_from": "Alexandria"}, {"formula": "RbF2", "space_group": "I4/mmm", "share_of_atoms": 0.2, "formation_energy_eV_per_atom": -2.038, "structure_is_from": "Alexandria"}, {"formula": "NaF", "space_group": "Fm-3m", "share_of_atoms": 0.133, "formation_energy_eV_per_atom": -2.951, "structure_is_from": "the Materials Project"}], "energy_above_that_mixture_meV_per_atom": 34}, "structure": {"cell": {"a": 5.954, "c": 7.513}, "sites": [["Rb", "1a", 0, 0, 0], ["Rb", "2d", "1/3", "2/3", 0.3195], ["Na", "2d", "1/3", "2/3", 0.8161], ["Zn", "1b", 0, 0, 0.5], ["F", "3e", 0.5, 0, 0], ["F", "6i", 0.1527, 0.8473, 0.6465]], "relaxed_in": "r²SCAN", "before_relaxation": {"source": "a calculated one from the Alexandria database", "space_group": "P-3m1", "cell": {"a": 6.11, "c": 7.647}, "sites": [["Rb", "1a", 0, 0, 0], ["Rb", "2d", "1/3", "2/3", 0.3219], ["Na", "2d", "1/3", "2/3", 0.8163], ["Zn", "1b", 0, 0, 0.5], ["F", "3e", 0.5, 0, 0], ["F", "6i", 0.1525, 0.8475, 0.6483]]}}, "notes_on_the_results": {"notes": ["Through its 6 F, Na shares corners with 3 Na (Na–F–Na 180°) and 3 Zn. Through its 6 F, Zn shares corners with 6 Na. That count leaves out Rb.", "The Zn ions lie on a symmetry axis and, by a rough count from the net moment, may have their d level partly filled. Uniform strains that split it led to no clearly lower state, but no run started from a Jahn–Teller distortion that alternates from ion to ion. So r²SCAN could have missed a gap that needs such a distortion, or an order of the orbitals or charges.", "Its Fermi level lies about 0.2 eV below a gap of about 7.1 eV, with 2 holes between them for every 15 atoms."]}, "run_times": {"relaxation_and_ground_state": ["The learned potential PET-MAD, first guess at the structure, which DFT may not use (15 atoms): 8 s on 4 vCPUs (AMD EPYC).", "r²SCAN single point, 4 runs (15 atoms): from 7 s (48 k-points, spin-polarised) to 17 s (100 k-points, spin-polarised, light settings) on 4 vCPUs, summing to 49 s.", "r²SCAN single point, 9 runs (spin-polarised): from 4 s (15 atoms, 100 k-points, light settings) to 2.2 min (60 atoms, 60 k-points, light settings) on 16 vCPUs, summing to 4.3 min.", "r²SCAN relaxation, 2 runs (spin-polarised): 17 s (15 atoms, 240 k-points, 5 steps) and 1.8 min (30 atoms, 80 k-points, 7 steps) on 16 vCPUs (Intel Xeon).", "r²SCAN single point with band energies, 2 runs (15 atoms, 525 k-points, spin-polarised): 19 s (bands at 117 k-points) and 21 s (bands at 13 k-points) on 16 vCPUs.", "Together these used 1.9 vCPU-hours."]}}